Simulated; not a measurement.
{"formula": "C6H8N4S", "space_group": "C2/c", "property": "electric field gradients and quadrupole couplings", "method": {"name": "r²SCAN+rVV10", "program": "dft", "known_error": "In our tests on 74 crystals, 83 quadrupole couplings of various elements lay typically 10% from the measured ones, and within 25% four times in five, though small ones can be far off."}, "notes": ["The gradients are for atoms at rest. Vzz is the tensor's principal value of largest size. A coupling is the size of eQVzz/h, for the isotope's tabulated quadrupole moment Q (Stone, IAEA, INDC(NDS)-0833, 2021). A site's number counts its element's sites in the structure's order.", "Our tests had no ²H, and no ¹⁴N in a molecule. Where water or a CH₃, NH₃ or NH₄ group turns, a measured coupling is an average, and can be far smaller.", "The remaining notes are on the crystal's structure and ground state.", "In a crystal of molecules, the gap in r²SCAN+rVV10 was typically 35 to 45% narrower than by G₀W₀ in our tests."], "caution": "Some of these results are doubtful; see the notes after them.", "values": {"sites": {"C1": {"Vzz_1e21_V_per_m2": 2.83, "asymmetry": 0.73}, "C2": {"Vzz_1e21_V_per_m2": 2.41, "asymmetry": 0.2}, "C3": {"Vzz_1e21_V_per_m2": -2.31, "asymmetry": 0.52}, "C4": {"Vzz_1e21_V_per_m2": 2.25, "asymmetry": 0.75}, "C5": {"Vzz_1e21_V_per_m2": 3.73, "asymmetry": 0.06}, "C6": {"Vzz_1e21_V_per_m2": 2.23, "asymmetry": 0.37}, "H1": {"Vzz_1e21_V_per_m2": 3.33, "asymmetry": 0.17, "isotope": "2H", "quadrupole_coupling_size_MHz": 0.23, "highest_NQR_line_MHz": 0.182}, "H2": {"Vzz_1e21_V_per_m2": 2.8, "asymmetry": 0.07, "isotope": "2H", "quadrupole_coupling_size_MHz": 0.193, "highest_NQR_line_MHz": 0.148}, "H3": {"Vzz_1e21_V_per_m2": 3.0, "asymmetry": 0.07, "isotope": "2H", "quadrupole_coupling_size_MHz": 0.207, "highest_NQR_line_MHz": 0.159}, "H4": {"Vzz_1e21_V_per_m2": 2.88, "asymmetry": 0.2, "isotope": "2H", "quadrupole_coupling_size_MHz": 0.199, "highest_NQR_line_MHz": 0.159}, "H5": {"Vzz_1e21_V_per_m2": 2.7, "asymmetry": 0.24, "isotope": "2H", "quadrupole_coupling_size_MHz": 0.186, "highest_NQR_line_MHz": 0.151}, "H6": {"Vzz_1e21_V_per_m2": 2.83, "asymmetry": 0.03, "isotope": "2H", "quadrupole_coupling_size_MHz": 0.196, "highest_NQR_line_MHz": 0.148}, "H7": {"Vzz_1e21_V_per_m2": 3.27, "asymmetry": 0.19, "isotope": "2H", "quadrupole_coupling_size_MHz": 0.226, "highest_NQR_line_MHz": 0.18}, "H8": {"Vzz_1e21_V_per_m2": 2.85, "asymmetry": 0.08, "isotope": "2H", "quadrupole_coupling_size_MHz": 0.197, "highest_NQR_line_MHz": 0.152}, "N1": {"Vzz_1e21_V_per_m2": -8.67, "asymmetry": 0.04, "Vzz_axis": "at 58° to its shortest bond (to C)", "isotope": "14N", "quadrupole_coupling_size_MHz": 4.29, "highest_NQR_line_MHz": 3.26}, "N2": {"Vzz_1e21_V_per_m2": -9.19, "asymmetry": 0.78, "Vzz_axis": "at 89° to the line to its nearest atom, an H", "isotope": "14N", "quadrupole_coupling_size_MHz": 4.54, "highest_NQR_line_MHz": 4.3}, "N3": {"Vzz_1e21_V_per_m2": -11.2, "asymmetry": 0.8, "Vzz_axis": "at 61° to the line to its nearest atom, an H", "isotope": "14N", "quadrupole_coupling_size_MHz": 5.52, "highest_NQR_line_MHz": 5.25}, "N4": {"Vzz_1e21_V_per_m2": -7.2, "asymmetry": 0.57, "Vzz_axis": "at 89° to the line to its nearest atom, an H", "isotope": "14N", "quadrupole_coupling_size_MHz": 3.56, "highest_NQR_line_MHz": 3.18}, "S": {"Vzz_1e21_V_per_m2": 21.3, "asymmetry": 0.65, "isotope": "33S", "quadrupole_coupling_size_MHz": 35.8, "highest_NQR_line_MHz": 19.1}}}, "structure": {"cell": {"a": 15.159, "b": 10.052, "c": 11.026, "beta": 122.38}, "sites": [["C", "8f", 0.0952, 0.1331, 0.0145], ["C", "8f", 0.1118, 0.0158, 0.9644], ["C", "8f", 0.1235, 0.2599, 0.866], ["C", "8f", 0.1268, 0.4922, 0.3618], ["C", "8f", 0.1379, 0.0237, 0.8611], ["C", "8f", 0.1444, 0.1467, 0.8111], ["H", "8f", 0.0469, 0.3154, 0.4708], ["H", "8f", 0.0768, 0.1325, 0.0971], ["H", "8f", 0.107, 0.0788, 0.507], ["H", "8f", 0.1095, 0.4334, 0.0204], ["H", "8f", 0.1353, 0.3819, 0.7254], ["H", "8f", 0.1543, 0.0663, 0.3226], ["H", "8f", 0.1719, 0.3017, 0.5325], ["H", "8f", 0.1688, 0.1569, 0.7354], ["N", "8f", 0.0999, 0.2533, 0.9663], ["N", "8f", 0.1144, 0.4819, 0.4725], ["N", "8f", 0.1179, 0.3598, 0.5363], ["N", "8f", 0.1289, 0.3834, 0.8139], ["S", "8f", 0.1441, 0.3592, 0.2826]], "relaxed_in": "r²SCAN+rVV10", "starting_structure": "a measured one from the Crystallography Open Database"}, "ground_state": {"method": "r²SCAN+rVV10", "program": "dft", "energy_above_hull_meV_per_atom": 194, "magnetic_order": "none"}, "notes_on_the_results": {"notes": ["By Löwdin's projections, N1's p orbital along the axis of Vzz holds 1.58 electrons, and the two across it 1.18 each on average; N2's p orbital along the axis of Vzz holds 1.59 electrons, and the two across it 1.18 each on average; N3's p orbital along the axis of Vzz holds 1.73 electrons, and the two across it 1.17 each on average. These counts move charge from anions to cations, so they compare only between sites with like neighbours, and to about 0.03 electron. In our tests such counts followed large changes of a gradient, but not always those of about 10%.", "Where the asymmetry is near 1, Vzz's sign and axis say little.", "The remaining notes are on the crystal's structure and ground state.", "Its volume ends 6% smaller than in the measured structure from which it began. The calculation leaves out thermal and zero-point expansion."]}, "run_times": {"this_property": ["r²SCAN+rVV10 single point with electric field gradients (76 atoms, 60 k-points): 30 s on 16 vCPUs (Intel Xeon).", "r²SCAN+rVV10 single point (76 atoms, 60 k-points): 70 s on 16 vCPUs (Intel Xeon).", "Together these used 27 vCPU-minutes."]}}